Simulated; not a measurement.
{"formula": "HfPdCuZn", "space_group": "F-43m", "property": "optical response and colour of a metal", "method": {"name": "r²SCAN", "program": "dft", "known_error": "In our tests on 21 metals, its reflectance near 633 nm missed the measured one by 4 percentage points in the median, but by 19 to 28 in copper, TiN and AuAl₂, and in an earlier test by 38 in VN."}, "notes": ["The spectrum is that of independent particles, without local fields or spin–orbit coupling. The free electrons' damping isn't calculated, but taken as 0.1 eV. The transitions between bands are smeared by 0.1 eV, and their lifetimes, which would smooth peaks and dips, are left out.", "A reflectance is a flat surface's at normal incidence, and the colour is that of its mirror reflection in daylight. They and ε are means over polarisations. The film is free-standing and has that mean ε, and the sunlight is AM1.5G. The sphere is far smaller than the wavelength, and a value for a range is a mean over photon energy. The dip is the lowest clear local minimum from 390 to 750 nm, and its place is only rough.", "r²SCAN puts the filled d bands of Cu too high, so any transitions from them begin too low, in a true metal by some tenths of an eV.", "The lowest plasmon is taken as the first energy at which ε₁ rises through zero with an ε₂ under 2, or under 5 if that zero is sharp. The strongest peak of energy loss can lie far higher. Over 8 eV ε₁ often grazes zero, so the plasmon can be many eV wide, and another zero could have counted. Its energy hasn't been tested against measurement."], "values": {"unscreened_plasma_energy_of_free_electrons_eV": 5.04, "lowest_plasmon_eV": 13.5, "interband_onset_eV": null, "reflectance_percent": {"450 nm": 35, "550 nm": 36, "633 nm": 59, "650 nm": 61}, "permittivity_at_633_nm": {"ε1": -6.0, "ε2": 8.1}, "dip_in_reflectance": {"wavelength_nm": 500, "reflectance_percent": 26}, "interband_ε2": {"0.5 eV": 84, "0.75 eV": 57, "1 eV": 33, "1.25 eV": 20, "1.5 eV": 13, "2 eV": 7.1, "3 eV": 10, "5 eV": 11}, "plasmonic_quality_−ε1/ε2_at_633_nm": 0.74, "colour_CIELAB": {"L*": 69, "a*": 20, "b*": 7, "C*": 21}, "sunlight_absorbed_by_an_opaque_piece_percent": 40, "daylight_through_a_10_nm_film_percent": 53, "absorption_of_a_small_sphere_in_water_um2_per_um3": {"400 to 700 nm": 22, "700 to 1350 nm": 5.8}, "mean_interband_ε2_from_800_to_2500_nm": 40}, "structure": {"cell": {"a": 6.258}, "sites": [["Hf", "4a", 0, 0, 0], ["Pd", "4c", 0.25, 0.25, 0.25], ["Cu", "4d", 0.75, 0.75, 0.75], ["Zn", "4b", 0.5, 0.5, 0.5]], "relaxed_in": "r²SCAN", "starting_structure": "a calculated one from the Open Quantum Materials Database"}, "ground_state": {"method": "r²SCAN", "program": "dft", "energy_above_hull_meV_per_atom": 56, "magnetic_order": "none"}, "notes_on_the_results": {"notes": ["The mean ε₁ first rises through zero at 2.28 eV, but with an ε₂ of 6.1 that is too damped to count as a plasmon. The lowest zero that is sharp, or has little loss, is the plasmon at 13.50 eV.", "Up to 8 eV, the mean ε₂ of the transitions between bands has a local peak of 13 at 3.4 eV. It is already over 1 at 0.3 eV, the lowest energy that is looked at, so no onset is given. A clear window, in which it stays under 1 just above the plasmon, is looked for only where the plasmon lies under 5 eV.", "Between 0.5 and 5 eV, a small sphere of it in water absorbs with its most prominent peak at 2.12 eV, where its cross-section for each volume is 35 μm² per μm³ and ε is −2.5 + 6.4i. The sphere's plasmon needs ε₁ near −3.5 and a small ε₂."]}, "run_times": {"this_property": ["r²SCAN single point with independent-particle optics (4 atoms, 1,024 k-points, 69 bands, k·p interpolation between the k-points): 52 s on 4 vCPUs (Intel Xeon)."]}}